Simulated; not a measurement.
{"formula": "Ti5NbO12", "space_group": "C2/m", "property": "surface energy and work function", "of": {"face": "(1 1 0)", "termination": "O, with O at 0.35 Å and 2 Ti at 0.49 Å beneath it as cut"}, "method": {"name": "r²SCAN on a slab", "program": "dft", "known_error": "In our r²SCAN tests on four faces of Fe and Ni, work functions were 0.25 to 1.0 eV too low, and Fe's mean surface energy matched measurement; other magnets' are untested."}, "notes": ["The slab was started in the crystal's magnetic order, and no other was tried at the face.", "The surface stress is rough: in our test on one face of a metal, it went from 0.8 to 1.9 N/m with the mesh and the thickness.", "The cut breaks 16.0 Ti–O (1.92 to 1.99 Å) bonds per nm², for the two new faces together.", "The slab's atoms weren't shaken in DFT, so any distortion that orders the orbitals at the face may have been missed. In our tests with a U on six faces whose ions have a choice of orbitals, shaking lowered two surface energies, by 12 and 23%.", "The slab is bare and stoichiometric. A learned potential (PET-OMat) chose its cut and starting positions, from which r²SCAN relaxed it. A reconstruction may have been missed, and no other thickness was tried.", "The remaining notes are on the crystal's structure and ground state.", "Without a U, r²SCAN can turn an insulating oxide or halide with moments into a metal.", "r²SCAN can give a metal moments that are too large, or that the real one lacks, and can choose the wrong order."], "caution": "Some of these results are doubtful; see the notes after them.", "values": {"surface_energy_J_per_m2": 1.25, "work_function_eV": 4.19, "tensile_surface_stress_averaged_over_directions_N_per_m": -1.1, "outer_atoms_move_out_from_slab_middle_A": {"O": 0.21}}, "structure": {"cell": {"a": 8.843, "b": 6.575, "c": 7.188, "beta": 113.24}, "sites": [["Ti", "2a", 0, 0, 0], ["Ti", "4i", 0.3377, 0, 0.3268], ["Ti", "4i", 0.3385, 0, 0.8374], ["Nb", "2c", 0, 0, 0.5], ["O", "4g", 0, 0.3044, 0], ["O", "4i", 0.1021, 0, 0.2958], ["O", "4i", 0.2311, 0, 0.0349], ["O", "4i", 0.4341, 0, 0.6289], ["O", "8j", 0.1682, 0.1973, 0.6681]], "relaxed_in": "r²SCAN", "starting_structure": "a calculated one from the Materials Project", "slab": {"atoms": 72, "thickness_A": 10.2, "surface_cell": {"a": 5.51, "b": 13.67, "gamma": 94.0}}}, "ground_state": {"method": "r²SCAN", "program": "dft", "energy_above_hull_meV_per_atom": 12, "magnetic_order": "ferromagnetic", "kind_of_order_is_decided_in_this_method": false}, "notes_on_the_results": {"notes": ["Relaxing doubles the face's cell.", "In r²SCAN+U (U = 1.4 eV on Ti) the crystal is a metal. Here it's relaxed and cut without the U, which our slabs keep only for closed shells, or for magnets with a clear gap. The slab's d or f electrons may still have settled in other orbitals than the crystal's, which isn't checked directly.", "The remaining notes are on the crystal's structure and ground state.", "The magnetic order is undecided, since the lowest states are too close to rank with confidence.", "The ground state's Fermi level lies about 0.3 eV above a gap of about 2.3 eV, with 1 electron between them for every 18 atoms."]}, "run_times": {"this_property": ["The learned potential PET-OMat, first guess at the structure, which DFT may not use (18 atoms): 8 s on 4 vCPUs (AMD EPYC).", "The learned potential PET-OMat, screening and relaxations of candidate slabs, 4 runs: from 65 s (at most 96 atoms, 1 face) to 5.0 min (at most 96 atoms, 14 faces) on 16 vCPUs, summing to 13 min.", "r²SCAN relaxation in a fixed cell (72 atoms, 30 k-points, spin-polarised, cell with vacuum, 7 steps): 3.7 min on 16 vCPUs (Intel Xeon).", "r²SCAN single point, 2 runs (spin-polarised): 6 s (18 atoms, 1,120 k-points) and 8 s (72 atoms, 56 k-points, cell with vacuum) on one H100 GPU.", "r²SCAN single point (18 atoms, 1,120 k-points, spin-polarised): 2.0 min on 16 vCPUs (Intel Xeon).", "r²SCAN relaxation in a fixed cell, 2 runs (spin-polarised, cell with vacuum): 3.4 min (72 atoms, 21 k-points, 7 steps) and 4.4 min (54 atoms, 35 k-points, 9 steps) on 16 vCPUs (AMD EPYC).", "r²SCAN single point, 3 runs (spin-polarised): from 3.3 min (72 atoms, 40 k-points, cell with vacuum) to 4.4 min (54 atoms, 80 k-points, cell with vacuum) on 16 vCPUs (AMD EPYC), summing to 12 min.", "Together these used 10 vCPU-hours and 14 s of an H100.", "These runs were for 3 cuts of its faces together."]}}